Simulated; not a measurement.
{"formula": "TiV6W", "space_group": "Amm2", "property": "orbital make-up of the electronic states", "method": {"name": "r²SCAN, with Löwdin's projections of the states", "program": "our DFT code", "known_error": "In our tests on 61 crystals, our DFT code and VASP agreed within 0.05 eV on a centre and 1 point on a share nine times in ten, but another choice of orbitals often changes a share by 10 to 60% of itself, and typically moves a centre by 0.1 eV, or by 0.3 for an early metal's d and 0.7 for a metal's p."}, "notes": ["Our DFT code projects the states on free atoms' orbitals, made orthogonal by Löwdin's method, and our own script averages over energy, so counts and shares are approximate.", "A shell's centre is the mean energy of the middle 80% of its filled states, over all its element's atoms, and its marks are the means around their 10% and 90% points. Its count includes its share of the bonds, so a formally empty shell has one too.", "Energies are from the Fermi level, and states are counted down to −17 eV. A shell may have gaps between its marks, so its centre is a mean and needn't be a level. Weight in a distant band can pull a mark far out, and the centre too.", "Densities of states are of both spins, and are converged to about 5%, except beside narrow peaks and in dips. Those at the Fermi level are averaged over about 0.1 eV, so beside a steep edge they take in its tail.", "The rest of the states lies in shells that aren't named, such as most elements' outer s, or in no orbital, as between the atoms. Most metals' empty p shells aren't projected on, so their neighbours' counts and shares take in part of that weight.", "These states are calculated without spin–orbit coupling, which would split W 5d.", "The remaining notes are on the crystal's structure and ground state.", "r²SCAN can give a metal moments that are too large, or that the real one lacks, and can choose the wrong order."], "values": {"filled_shells": {"Ti 3d": {"electrons_per_atom": 3.0, "centre_eV": -1.62, "lower_mark_eV": -3.3, "upper_mark_eV": -0.3}, "V 3d": {"electrons_per_atom": 3.9, "centre_eV": -1.51, "lower_mark_eV": -3.1, "upper_mark_eV": -0.3}, "W 5d": {"electrons_per_atom": 5.2, "centre_eV": -2.07, "lower_mark_eV": -3.5, "upper_mark_eV": -0.6}}, "states_at_the_fermi_level_per_eV_per_atom": 1.21, "mean_states_per_eV_per_atom_in_ranges_from_the_fermi_level": {"−1.5 to 0 eV": 1.51, "−0.3 to 0 eV": 1.24, "0 to 0.3 eV": 1.14, "0 to 1.5 eV": 0.81}, "shares_at_the_fermi_level_percent": {"V 3d": 72, "Ti 3d": 10, "W 5d": 5, "the rest": 13}, "states_at_the_fermi_level_per_eV_per_atom_of_its_element": {"Ti 3d": 0.94, "V 3d": 1.16, "W 5d": 0.49}}, "structure": {"cell": {"a": 4.324, "b": 8.617, "c": 6.141}, "sites": [["Ti", "2a", 0, 0, 0], ["V", "2a", 0, 0, 0.5036], ["V", "2b", 0.5, 0, 0.2582], ["V", "4d", 0, 0.2457, 0.2535], ["V", "4e", 0.5, 0.2477, 1.0016], ["W", "2b", 0.5, 0, 0.7432]], "relaxed_in": "r²SCAN", "starting_structure": "a calculated one from the Alexandria database"}, "ground_state": {"method": "r²SCAN", "program": "our DFT code", "energy_above_hull_meV_per_atom": 35, "magnetic_order": "antiferromagnetic"}, "notes_on_the_results": {"notes": ["Within 1.5 eV of the Fermi level the density of states, per eV and atom and averaged over about 0.1 eV, is highest (1.91) at −1.35 eV. It stays above half of that from −1.83 to +0.58 eV, which reaches beyond those 1.5 eV. Within 1.5 eV of the Fermi level it is lowest (0.42) at +0.85 eV."]}, "run_times": {"this_property": ["Our DFT code, r²SCAN single point with density of states (16 atoms, 192 k-points, 1,320-point k-mesh for the density of states, spin-polarised): 4.7 min on 16 vCPUs (AMD EPYC)."]}}